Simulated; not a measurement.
{"formula": "NaIn(PO4)F", "space_group": "C2/c", "property": "relaxed structure and formation energy", "method": {"name": "r²SCAN", "program": "dft", "known_error": "On oxides and halides in our tests, it missed measured formation enthalpies by 0.07 eV per atom and volumes by 1% on average. Its competing phases and elements may have used any of our builds. Put on one zero, their energies agreed within 0.13 meV per atom in nine of ten, but about one magnetic run in fifty ended in another state."}, "notes": ["A learned potential took the relaxation's first steps, and DFT finished it. No distortion of lower symmetry was looked for, except any that an order of spins or orbitals brings, so the crystal may be unstable against one.", "The hull is built from a list of measured and predicted phases of these elements, in the same method. Most of those were relaxed by a learned potential and then loosely by DFT, which in a few left the potential's cell as it was.", "A label such as O1 counts that element's sites, in the structure's order.", "Our list of phases has no other structure of this formula, so none was compared.", "The gap in r²SCAN is typically 20 to 30% too narrow, by our tests."], "structure": {"cell": {"a": 6.716, "b": 8.675, "c": 7.629, "beta": 115.12}, "sites": [["Na", "4e", 0, 0.3464, 0.25], ["In", "4a", 0, 0, 0], ["P", "4e", 0, 0.6857, 0.25], ["O", "8f", 0.1127, 0.2124, 0.6515], ["O", "8f", 0.1699, 0.4213, 0.9015], ["F", "4e", 0, 0.098, 0.25]], "relaxed_in": "r²SCAN", "before_relaxation": {"source": "a calculated one from the Open Quantum Materials Database", "space_group": "C2/c", "cell": {"a": 6.605, "b": 8.68, "c": 7.367, "beta": 115.1}, "sites": [["Na", "4e", 0, 0.3518, 0.25], ["In", "4a", 0, 0, 0], ["P", "4e", 0, 0.6863, 0.25], ["O", "8f", 0.1227, 0.2121, 0.6547], ["O", "8f", 0.1664, 0.4211, 0.9136], ["F", "4e", 0, 0.1075, 0.25]]}}, "values": {"formation_energy_eV_per_atom": -2.447, "energy_above_hull_meV_per_atom": 0, "cohesive_energy_eV_per_atom": 4.83, "band_gap_eV": 4.24, "gap_is_direct": true, "least_direct_gap_eV": 4.24, "density_g_per_cm3": 4.16, "volume_Å3_per_atom": 12.58, "magnetic_order": "none", "dimensions_of_bonding": 3, "is_polar": false, "nearest_neighbours_Å": {"P–O": 1.54, "In–F": 2.09, "Na–F": 2.16}, "neighbours": {"Na": "1 F at 2.16 Å and 6 O (2 at 2.36, 2 at 2.44 and 2 at 3.06 Å) [2 more O at 3.37 Å]", "In": "2 F at 2.09 Å and 4 O (2 at 2.13 and 2 at 2.14 Å) [InF₂O₄ octahedron]", "P": "4 O (2 at 1.54 and 2 at 1.55 Å)", "O1": "1 P at 1.55 Å, 1 In at 2.14 Å (P–O–In 128°) and 2 Na at 2.44 and 3.06 Å", "O2": "1 P at 1.54 Å, 1 In at 2.13 Å and 1 Na at 2.36 Å", "F": "2 In at 2.09 Å and 1 Na at 2.16 Å"}, "shortest_distances_of_other_pairs_Å": {"Na–P": 2.94, "Na–In": 3.35, "In–In": 3.81}, "lowest_mixture_of_other_formulas": [{"formula": "Na3In2(PO4)3", "space_group": "C2/c", "share_of_atoms": 0.417, "formation_energy_eV_per_atom": -2.359, "structure_is_from": "the Materials Project"}, {"formula": "InPO4", "space_group": "Cmcm", "share_of_atoms": 0.375, "formation_energy_eV_per_atom": -2.253, "structure_is_from": "the Materials Project"}, {"formula": "Na3InF6", "space_group": "P2_1/c", "share_of_atoms": 0.208, "formation_energy_eV_per_atom": -2.945, "structure_is_from": "the Materials Project"}], "energy_above_that_mixture_meV_per_atom": -6}, "notes_on_the_results": {"notes": ["Through its 6 O and 1 F, Na shares edges with 2 Na, 4 In and 1 P, and corners with 4 P. Through its 4 O and 2 F, In shares edges with 4 Na, and corners with 2 In (In–F–In 132°) and 4 P. Through its 4 O, P shares an edge with 1 Na, and corners with 4 Na and 4 In.", "The formation energy is relative to bcc Na, tetragonal In, black P (measured enthalpies usually start from red P or else from white P, which lies higher), O₂ molecules and F₂ molecules.", "No moments survive from a start with parallel spins.", "The band gap is direct, at Γ."]}, "run_times": {"relaxation_and_ground_state": ["The learned potential PET-MAD, first guess at the structure, which DFT may not use (16 atoms): 17 s on 4 vCPUs (AMD EPYC).", "r²SCAN single point (16 atoms, 48 k-points, spin-polarised): 17 s on 4 vCPUs (Intel Xeon).", "r²SCAN single point (16 atoms, 189 k-points): 12 s on 16 vCPUs (Intel Xeon).", "r²SCAN relaxation (16 atoms, 48 k-points, 4 steps): 8 s on 16 vCPUs (Intel Xeon).", "r²SCAN single point with band energies (16 atoms, 48 k-points, bands at 103 k-points): 14 s on 16 vCPUs (Intel Xeon).", "r²SCAN single point with band energies, 2 runs (16 atoms, 48 k-points): 13 s (bands at 16 k-points) and 13 s (bands at 11 k-points) on 4 vCPUs (Intel Xeon).", "Together these used 13 vCPU-minutes."]}}